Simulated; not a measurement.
{"formula": "Li2CaGeO4", "space_group": "I-42m", "property": "point defect", "of": {"defect": "O vacancy"}, "method": {"name": "DD-RSH-CAM supercell at one k-point, with the atoms held where r²SCAN left them after a search in PBEsol, and corrected for its size", "program": "VASP 6.6.1, with our DFT code for the band gap and the permittivities, and pydefect 0.10.1 for the correction", "known_error": "Seven anion vacancies' levels were 0.2 eV from measured ones on average."}, "notes": ["Charges from +2 to 0 were calculated, in a supercell of 64 atoms whose images lie 9.8 Å apart. There, at one mean-value k-point, away from Γ, VASP relaxed seven defect structures with PBEsol, and then, with r²SCAN, the best at each charge that the defect held. A relaxation stops, often at its first step in the second functional, once it is predicted to gain under 4 meV more in the first or 8 meV in the second, and that gain is counted. One that runs out of steps may have up to 50 meV left. The size correction (after Kumagai and Oba) uses a static permittivity of 8.2 to 12.1 by axis.", "The remaining notes are on the crystal's structure and ground state.", "The gap in r²SCAN is typically 20 to 30% too narrow, by our tests."], "caution": "Some of these results are doubtful; see the notes after them.", "values": {"host_band_gap_eV": 8.19, "stable_charges": [2, 1, 0], "further_charges_may_be_stable": true, "transition_levels": [{"charges": "+2/+1", "above_valence_band_eV": 3.84, "below_conduction_band_eV": 4.35}, {"charges": "+1/0", "above_valence_band_eV": 3.99, "below_conduction_band_eV": 4.2}]}, "structure": {"cell": {"a": 5.124, "c": 6.583}, "sites": [["Li", "4d", 0, 0.5, 0.25], ["Ca", "2a", 0, 0, 0], ["Ge", "2b", 0, 0, 0.5], ["O", "8i", 0.2019, 0.2019, 0.3508]], "relaxed_in": "r²SCAN", "starting_structure": "a measured one from the Crystallography Open Database"}, "ground_state": {"method": "r²SCAN", "program": "our DFT code", "energy_above_hull_meV_per_atom": 0, "magnetic_order": "none"}, "notes_on_the_results": {"notes": ["VASP then ran DD-RSH-CAM on three of the defect's structures and on the perfect cell, with the atoms held. Those are the states that were stable in r²SCAN or might become so, and the hybrid hasn't tested any other charge. The valence-band top is the perfect cell's highest level, moved by r²SCAN's step from its k-point to the true top, and the gap of 8.2 eV is DD-RSH-CAM's by our DFT code. DD-RSH-CAM's share of exact exchange falls from 100% at short range to 32% at long range, which is the inverse of the crystal's electronic permittivity, and is half way between at 0.3 Å.", "As the Fermi level rises through the gap, the defect's charge goes from +2 to +1, then 0. (+2/+1) lies 3.84 eV above the valence-band top and 4.35 eV below the conduction-band bottom. (+1/0) lies 3.99 eV above the valence-band top and 4.20 eV below the conduction-band bottom. No negative state was found to be stable in the gap.", "Counting from the valence-band top, the study from r²SCAN's energies, in HSE06's gap of 6.2 eV, has (+2/+1) at 2.14 eV; (+1/0) at 2.50 eV. That puts (+2/+1) 4.03 eV and (+1/0) 3.68 eV below HSE06's conduction-band bottom.", "At a charge of +2, its nearest Ge (at first 1.76 Å away) moves about 0.9 Å outwards, and its 2 nearest Li (at first 1.96 Å away) move about 0.25 Å outwards. At a charge of +1, with one unpaired electron and 75% of the atoms' spin on one Ge and two O, its nearest Ge (at first 1.76 Å away) moves about 0.05 Å inwards, and its 2 nearest Li (at first 1.96 Å away) move about 0.2 Å outwards. At a charge of 0, its nearest Ge (at first 1.76 Å away) moves about 0.3 Å inwards, and its 2 nearest Li (at first 1.96 Å away) move about 0.1 Å outwards.", "At a charge of +1, DD-RSH-CAM leaves a force of 1.5 eV/Å, net of any in the perfect cell, on an atom, so that state might gain up to some tenths of an eV by relaxing.", "No run was made at a negative charge, since the search stops where PBEsol shows no level of the defect's own for more electrons, so such a state isn't ruled out.", "The charge +1 is stable by only 0.08 eV, which is within this method's error, so it may not be stable at all. In our tests on nine oxides of Zn, Cd or main-group metals, DD-RSH-CAM's gap was always wider than the measured one, by 0.7 eV on average. So this gap may be too wide, and levels may lie nearer one edge or both than is given."]}, "run_times": {"this_property": ["Our DFT code, r²SCAN DFPT permittivity and Born charges with their ground state (8 atoms, 5×5×5 k-mesh, further k-points of its own for the field's response): 6 s on 4 vCPUs (AMD EPYC 9R45).", "Our DFT code, RPA@r²SCAN dielectric matrix at one q-point with its ground state (8 atoms, 2×2×2 k-mesh, 776 empty bands, 150 eV screening cutoff): 6 s on 4 vCPUs (AMD EPYC).", "Our DFT code, DD-RSH-CAM single point (8 atoms, 75 k-points): 8 s on 16 vCPUs (AMD EPYC).", "Our DFT code, DD-RSH-CAM's screened stand-in single point with band energies (8 atoms, 75 k-points, bands at 3 k-points): 21 s on 16 vCPUs (AMD EPYC).", "Our DFT code, r²SCAN single point (8 atoms, 5×5×5 k-mesh): 5 s on 4 vCPUs (AMD EPYC).", "Our DFT code, HSE06 single point with band energies (8 atoms, 75 k-points, bands at 3 k-points): 18 s on 16 vCPUs (AMD EPYC).", "Our DFT code, r²SCAN single point with band energies (8 atoms, 6×6×6 k-mesh, bands at 4 k-points): 7 s on 4 vCPUs (AMD EPYC).", "Our DFT code, r²SCAN DFPT Γ-point phonons, permittivity and Born charges with their ground state (8 atoms, 5×5×5 k-mesh, further k-points of its own for the field's response): 22 s on 4 vCPUs (AMD EPYC).", "pydefect, finite-size charge corrections, 8 runs: 2 to 3 s each on 4 vCPUs, summing to 19 s.", "Its runs, timed or not, include those on the perfect crystal, and the semilocal search for the defect's structures."]}}